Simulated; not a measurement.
{"formula": "MnTiS3", "space_group": "R-3", "property": "band gap and magnetic moments under pressure", "method": {"name": "r²SCAN, from cells of slightly less and more volume with the shape and atoms relaxed, at 0 K", "program": "dft", "known_error": "In our tests of r²SCAN on nine mostly stiff crystals without moments, the gap's dE/d ln V was on average 1.0 eV from the measured one and its dE/dP 7 meV per GPa, though a soft crystal's error per GPa can be many times that, and those tests say nothing of a magnet's slopes."}, "notes": ["The remaining notes are on the crystal's structure and ground state.", "r²SCAN can choose the wrong magnetic order, or give one to a crystal that really has none."], "caution": "The crystal's structure or ground state is in some doubt; see the notes after the results.", "structure": {"cell": {"a": 6.135, "c": 17.016}, "sites": [["Mn", "6c", 0, 0, 0.153], ["Ti", "6c", 0, 0, 0.3417], ["S", "18f", -0.0126, 0.3104, 0.7482]], "relaxed_in": "r²SCAN", "starting_structure": "a calculated one from the Alexandria database"}, "values": {"gap_slope_with_pressure_meV_per_GPa": -38.5, "gap_slope_with_log_volume_eV": 3.03, "least_direct_gap_slope_with_log_volume_eV": 3.18, "log_moment_slope_with_log_volume": 0.36, "hydrostatic_bulk_modulus_GPa": 78.7}, "ground_state": {"method": "r²SCAN", "program": "dft", "energy_above_hull_meV_per_atom": 37, "band_gap_eV": 0.76, "magnetic_order": "antiferromagnetic"}, "notes_on_the_results": {"notes": ["With 2% less and more volume (steps of 0.02 in ln V), and the shape and atoms relaxed, in the same magnetic order, the pressure changes by +1.62 and −1.52 GPa, which is a bulk modulus of 78.7 GPa. Each 1% of volume changes a by 0.33% and c by 0.34%.", "The r²SCAN gap changes by −61 meV when squeezed and by +60 meV when stretched, so dE/d ln V is 3.03 eV and dE/dP is −38.5 meV per GPa.", "The least direct gap changes by −65 meV when squeezed and by +63 meV when stretched, so its dE/d ln V is 3.18 eV and its dE/dP is −40.4 meV per GPa.", "The integral of the spin density's size, which is 0.94 μB per atom, changes by −0.75% when squeezed and by +0.69% when stretched, so d ln m/d ln V is 0.36.", "The remaining notes are on the crystal's structure and ground state.", "Without a U, the gap in r²SCAN of a compound with moments on an open d shell can be several times too narrow."]}, "run_times": {"this_property": ["r²SCAN relaxation in a fixed cell, 5 runs (10 atoms, 6×6×6 k-mesh, spin-polarised): from 15 s (1 step) to 24 s (5 steps) on 16 vCPUs (AMD EPYC), summing to 96 s.", "r²SCAN single point with band energies, 3 runs (10 atoms, 6×6×6 k-mesh, spin-polarised): from 9 s to 13 s (both of those: bands at 37 k-points) on 16 vCPUs (AMD EPYC), summing to 34 s.", "Together these used 35 vCPU-minutes."]}}